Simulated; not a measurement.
{"formula": "Fe3Sn", "space_group": "P6_3/mmc", "property": "dilute substitutional solute", "of": {"solute": "Ca"}, "method": {"name": "r²SCAN supercell, relaxed in a fixed cell and corrected for its strain", "program": "dft", "known_error": "In pure non-magnetic metals, plain r²SCAN missed 22 measured heats of solution by 0.13 eV on average and up to 0.5, 32 changes of volume by 0.6 Å³ and up to 3.8, with transition metals' the worst, and 18 bindings with a vacancy by 0.07 eV and up to 0.2, and all three heats at saturation were 0.3 to 0.7 eV too high; no compound was checked; no magnet was checked in this functional."}, "notes": ["One atom of Ca took the place of one of Sn or Fe in a ferromagnetic supercell of 48 atoms that repeats every 9.5 Å, and the atoms were relaxed in the fixed cell. Each of two unlike sites was calculated.", "The values leave out spin–orbit coupling.", "The remaining notes are on the crystal's structure and ground state.", "r²SCAN puts the magnetic metals Cr, Fe and Co too low in energy beside many of their compounds, so one that has been made can seem unstable, most of all where that element is among its competing phases. r²SCAN puts grey tin, the reference for Sn, about 0.1 eV per atom too far below white tin, the metal (against the real difference in Mehl et al., arXiv:2010.07168). So a metal's formation energy can be about 0.1 eV too high for each Sn atom, as our fit to measured intermetallics also finds, with a wide scatter. That changes its energy above the hull only where elemental Sn is a competing phase.", "r²SCAN can give a metal moments that are too large, or that the real one lacks, and can choose the wrong order."], "structure": {"cell": {"a": 5.484, "c": 4.351}, "sites": [["Fe", "6h", 0.8493, 0.6986, 0.25], ["Sn", "2c", "1/3", "2/3", 0.25]], "relaxed_in": "r²SCAN", "starting_structure": "a measured one from the Crystallography Open Database"}, "values": {"replaces": "Sn", "heat_of_solution_from_its_element_eV": 1.18, "chemical_potential_of_the_replaced_atom_for_that_heat_from_its_element_eV": 0.0, "heat_of_solution_at_saturation_eV": 2.83, "change_of_volume_Å3_per_solute_atom": 9.6}, "ground_state": {"method": "r²SCAN", "program": "dft", "energy_above_hull_meV_per_atom": 64, "magnetic_order": "ferromagnetic"}, "notes_on_the_results": {"notes": ["Its heat of solution on Sn is 1.18 eV, counted from fcc Ca (space group Fm-3m). By these energies the host lies above a mixture of other phases, and so can't grow in equilibrium. The conditions that those would set stand in for its growth, with a chemical potential, counted from the element at 0 K, of 0.00 eV for Sn. The heat would be 1.59 eV on Fe. At saturation the heat on Sn is 2.83 eV, with chemical potentials, counted from the elements at 0 K, of −1.64 eV for Ca and 0.00 eV for Sn, in equilibrium with elemental Sn and solid CaSn₂ (structure by analogy). That heat depends on how stable solid CaSn₂ really is, for which only a predicted structure was used. The higher the heat at saturation, the less dissolves. The host lies 64 meV per atom above its competing phases of other formulas, and is taken as level with them for the chemical potentials, which is a convention: setting them by the host and some of those phases could move a heat by many times that much.", "With the Ca on Sn, relaxing moves the nearest atoms: 12 Fe by 0.08 to 0.20 Å outwards. The Ca stays on the site, and as nearest neighbours has 12 Fe at 2.83 to 2.98 Å. By the cell's stress and the host's bulk modulus, each atom of Ca would swell the crystal by 9.6 Å³, or 68% of a mean atom's volume. For the fixed cell's strain, 0.04 eV has been taken off its energy there. For a large misfit, larger cells changed the heats by up to 0.2 eV in our three tests, and may change them by more. The Ca has next to no moment. It changes the crystal's net moment by −0.38 μB.", "On Fe the Ca would change the volume by +16.3 Å³, has a moment of 0.10 μB against the host's, and has 8 Fe at 2.76 to 3.05 Å and 4 Sn at 2.85 to 2.91 Å.", "No site between the atoms was calculated. Each cell was relaxed again after the Ca had been pushed 0.3 Å off its place, so that no symmetry could hold it. That gained no more than 0.02 eV. A lower form may still have been missed. Zero-point motion and the entropy of vibrations are left out."]}, "run_times": {"this_property": ["Choice of a supercell: 3 s on 16 vCPUs (Intel Xeon).", "r²SCAN single point (8 atoms, 1,296 k-points, spin-polarised): 47 s on 4 vCPUs (AMD EPYC).", "r²SCAN single point, 2 runs (8 atoms, 1,296 k-points, spin-polarised): 48 to 52 s each on 4 vCPUs (AMD EPYC).", "r²SCAN single point, 2 runs (48 atoms, 6×6×6 k-mesh, spin-polarised): 3.5 to 5.7 min each on 16 vCPUs (AMD EPYC).", "r²SCAN relaxation in a fixed cell, 6 runs (48 atoms, 25 k-points, spin-polarised): from 71 s (6 steps) to 3.8 min (8 steps) on 16 vCPUs, summing to 13 min.", "Together these used 6.2 vCPU-hours.", "Its runs, timed or not, include those on the perfect crystal, but not any shared ones behind its elements' energies and its competing phases."]}}